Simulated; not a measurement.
{"formula": "Na2AgMgF6", "space_group": "P2_1/c", "property": "altermagnetism and spin splitting", "method": {"name": "r²SCAN", "program": "dft", "known_error": "Its classing of a given order agreed with a second analysis for all 137 antiferromagnets in our tests, so it is as sure as the calculated order and structure."}, "notes": ["In the calculated order, spins are parallel out to 5.32 Å, and opposed in all of the Ag–Ag pairs at 5.60 Å and in half at 5.70 Å. The real crystal's pattern can be another.", "The remaining notes are on the crystal's structure and ground state.", "r²SCAN can choose the wrong magnetic order, or give one to a crystal that really has none."], "caution": "The crystal's structure or ground state is in some doubt; see the notes after the results.", "values": {"is_altermagnet": false, "largest_spin_moment_within_a_sphere_μB": 0.59, "best_other_order_less_best_altermagnet_meV_per_magnetic_atom": -1.2}, "structure": {"cell": {"a": 5.32, "b": 5.599, "c": 9.914, "beta": 122.31}, "sites": [["Na", "4e", 0.2239, 0.0607, 0.7441], ["Ag", "2a", 0, 0, 0], ["Mg", "2d", 0.5, 0, 0.5], ["F", "4e", 0.1409, 0.1935, 0.4406], ["F", "4e", 0.2304, 0.7102, 0.4191], ["F", "4e", 0.4128, 0.0645, 0.2861]], "relaxed_in": "r²SCAN", "starting_structure": "a calculated one from the Alexandria database"}, "ground_state": {"method": "r²SCAN", "program": "dft", "energy_above_hull_meV_per_atom": 30, "magnetic_order": "antiferromagnetic"}, "notes_on_the_results": {"notes": ["It isn't an altermagnet, since a translation takes one spin's atoms to the other's, which makes the two spins' bands the same at every k-point. Of the orders that were searched, the best altermagnet lies 1.2 meV per Ag higher. That compares the best order of each sort on the structure and k-points of the search's rougher runs, and so leaves out what each gains by relaxing.", "The remaining notes are on the crystal's structure and ground state.", "Without a U, the gap in r²SCAN of a compound with moments on an open d shell can be several times too narrow."]}}